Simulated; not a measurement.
{"material": "amorphous SiO₂/largely crystalline HfO₂ with an oxide layer of 75% Ta and 25% Ca", "family": "dipole layers between amorphous silica and largely crystalline hafnia", "design": {"dopant": "Ca", "codopant": "Ta", "share": 75}, "added_cations_1e14_per_cm2": {"Ca": 1.81, "Ta": 5.44}, "method": "Learned potentials made this structure. NEP89 quenched the two films, and PET-MAD relaxed them, and then, with every mass set to 25 u, melted the middle of the stack at 5000 K, held it at 3200 K for 4.5 ps, cooled it to 1400 K in 9 ps and then to 100 K, and relaxed it. r²SCAN at 500 eV (PAW, Γ point, dipole correction) then relaxed it for up to 12 steps, towards 0.12 eV/Å. Atoms tagged 0 stayed where the potentials put them, and those tagged 2 moved as one body. The undoped stacks' and crystalline oxides' values were calculated beforehand in the DFT code, with the same PAW files. A threshold shift is the vacuum step of a blank, which is the same stack with a layer of HfO₂, less this stack's.", "check_against_measurements": "This method missed its check: for six elements, differences between mean shifts were 0.32 V off, where 0.25 was allowed and predicting no change gives 0.44. That supports a large change's direction, and not its size. The other quantities are unchecked. No measured shift was compared for Ca.", "limits": "There is no silicon channel, gate metal or fixed charge, and the layer was put at the interface by hand. The potentials have no explicit long-range electrostatics. PET-MAD's energies favour large dipoles more than r²SCAN's do, so it probably exaggerates differences between layers. The slab's free faces can set its gap. The melt's height is fixed by an assumed volume for each oxide, which the added thickness mostly repeats.", "note": "This is one small glass. Its step scatters from glass to glass by 0.6 to 1.2 V, depending on the layer, so only the mean of many is a prediction. A state's shares are as the DFT code divides it among the atoms, and another division would give other shares.", "zero_of_the_shifts": "The blank only adds HfO₂ to HfO₂, which should shift nothing, yet its vacuum step lies 0.26 ± 0.05 V from that of the stack with no layer, for an unknown cause. So the zero of these shifts is unsure by about that much, and those from the blank were mostly more negative than the measured ones.", "threshold_shift_of_all_cells_V": {"mean": -0.268, "standard_error": 0.07, "cells": 128, "mean_from_the_stack_with_no_layer": -0.003}, "r2SCAN": {"vacuum_step_hafnia_less_silica_eV": -2.551, "slab_gap_eV": 2.916, "highest_filled_state_shares": {"O": 0.93, "Si": 0.05, "Hf": 0.0, "Ta": 0.0, "Ca": 0.01}, "lowest_empty_state_shares": {"O": 0.36, "Si": 0.0, "Hf": 0.12, "Ta": 0.51, "Ca": 0.0}, "threshold_shift_V": 1.182, "largest_force_left_eV_per_angstrom": 0.114, "dopants": {"Ca": {"effective_coordination_number": 4.4, "oxygen_bond_angstrom": 2.297, "share_of_its_oxygens_on_Si": 0.75, "share_of_its_oxygens_on_Hf": 0.0}, "Ta": {"effective_coordination_number": 5.15, "oxygen_bond_angstrom": 1.946, "share_of_its_oxygens_on_Si": 0.36, "share_of_its_oxygens_on_Hf": 0.54}}, "Si_O_Si_bridges": 41, "oxygens_on_one_Si": 14, "O_O_bonds": 0}, "structure_from_the_learned_potentials": {"cell_angstrom": [10.5, 10.5, 29.0], "elements": "O O Si O O O O Si Si O O Si O O O Si O O Si Si Si O O Si O O O Si O O Si Si O O O O O Si Si O O O Si Si O O Si O O Si O O O O O O O O O Si O Si Si O O O O Si Si O O Si Hf O O O Hf Hf O O O Hf O Hf O Hf Hf O O Hf Hf O O O O Hf O O O O Hf Hf O Hf Hf O O O O O O O O O Hf Hf Hf Hf O O O O O Hf O O Hf O O O O Hf O O O Hf Hf O O O Hf O O O O O O Ta O Ta O Ta O O O O O O O Ta O O Ta O O O Ca Ta Ca", "tags": "1000101110101100011011011111001100111011010100010001010111100101000010001122121211112122222221222112121221121122111212221221111111121222112212211111111111111111111111111", "positions_angstrom": [[9.186, 1.818, 10.738], [0.514, 7.755, 7.799], [7.578, 5.099, 5.837], [5.448, 2.96, 7.191], [7.14, 0.18, 14.526], [6.96, 9.418, 5.62], [6.776, 5.618, 14.383], [7.592, 2.139, 10.853], [3.436, 0.08, 9.283], [1.35, 4.02, 5.253], [9.923, 9.758, 10.453], [0.034, 3.964, 6.237], [1.079, 1.412, 9.99], [2.281, 1.642, 12.954], [3.249, 5.728, 5.483], [6.077, 6.374, 8.091], [7.47, 6.648, 5.263], [9.756, 6.029, 9.5], [10.152, 0.781, 9.88], [3.808, 7.034, 6.247], [5.927, 4.445, 10.275], [7.192, 3.449, 9.973], [5.039, 7.69, 5.418], [7.983, 9.513, 13.81], [0.494, 5.982, 11.755], [7.39, 9.076, 9.836], [6.582, 0.95, 10.447], [2.004, 5.873, 11.097], [6.71, 7.757, 7.524], [0.316, 5.029, 7.429], [6.339, 10.232, 9.403], [3.24, 0.428, 12.481], [4.504, 6.445, 7.621], [2.979, 3.756, 7.324], [8.038, 9.823, 12.253], [3.208, 0.23, 10.875], [1.97, 7.201, 14.211], [4.164, 3.02, 8.148], [9.492, 6.086, 11.128], [8.83, 7.522, 11.427], [4.05, 3.232, 5.0], [1.842, 6.127, 9.464], [5.555, 2.891, 5.585], [8.565, 9.023, 10.944], [9.461, 0.794, 8.431], [3.743, 1.508, 8.557], [9.966, 0.881, 6.901], [4.826, 9.692, 9.318], [0.534, 10.145, 6.589], [2.902, 4.169, 5.733], [2.411, 9.718, 8.328], [6.153, 5.955, 9.654], [6.595, 4.036, 5.073], [6.184, 8.478, 16.458], [0.008, 2.388, 6.625], [2.799, 4.246, 18.281], [2.498, 4.408, 11.489], [2.942, 7.039, 11.801], [2.844, 9.429, 13.074], [0.559, 6.25, 8.44], [9.084, 4.483, 5.671], [1.355, 6.072, 15.168], [1.488, 8.949, 7.243], [4.618, 3.825, 9.499], [8.576, 0.774, 6.091], [6.12, 1.372, 5.41], [6.996, 5.216, 7.372], [7.029, 0.372, 6.346], [3.085, 7.843, 13.204], [2.605, 8.134, 6.357], [6.599, 0.377, 7.97], [6.583, 7.89, 5.9], [2.478, 1.037, 16.367], [1.283, 9.518, 16.591], [6.419, 5.564, 23.992], [1.5, 0.316, 22.186], [6.65, 5.538, 18.571], [2.611, 9.062, 22.468], [9.549, 9.473, 14.368], [9.276, 3.814, 21.987], [6.109, 1.563, 16.637], [4.056, 3.746, 19.84], [8.057, 2.122, 20.373], [9.386, 3.734, 19.751], [3.976, 2.066, 23.956], [1.768, 8.987, 18.603], [0.024, 0.312, 23.573], [4.03, 0.316, 21.992], [9.225, 2.065, 23.947], [2.614, 2.065, 22.477], [7.861, 5.563, 22.464], [9.224, 5.568, 23.943], [6.42, 9.058, 23.992], [5.672, 10.381, 18.877], [1.168, 2.064, 24.0], [5.275, 0.31, 23.577], [4.027, 3.812, 21.992], [3.138, 9.078, 20.262], [0.672, 1.859, 15.971], [6.746, 3.811, 22.185], [4.189, 7.149, 19.964], [5.274, 7.31, 23.57], [0.087, 4.437, 17.734], [5.274, 3.812, 23.578], [7.862, 2.062, 22.47], [8.907, 9.016, 17.039], [0.131, 5.462, 20.022], [1.497, 3.814, 22.186], [3.468, 2.744, 16.245], [5.82, 7.614, 19.043], [9.274, 7.312, 21.981], [6.747, 0.312, 22.182], [8.066, 5.573, 20.301], [5.292, 5.398, 20.08], [10.275, 3.558, 15.897], [0.022, 3.813, 23.575], [7.068, 9.034, 18.184], [2.611, 5.565, 22.47], [1.166, 5.566, 23.994], [9.278, 0.317, 21.985], [8.182, 8.96, 20.168], [4.025, 7.311, 21.986], [6.419, 2.06, 23.996], [4.067, 0.504, 19.888], [2.791, 0.3, 18.246], [0.281, 9.498, 19.731], [9.396, 0.49, 19.865], [10.46, 2.1, 19.464], [8.081, 6.978, 18.211], [4.509, 7.628, 14.002], [7.889, 3.773, 18.331], [0.022, 7.313, 23.567], [5.483, 5.937, 16.735], [1.493, 7.314, 22.175], [3.977, 9.061, 23.942], [7.861, 9.062, 22.462], [6.7, 1.992, 18.457], [0.403, 7.336, 18.344], [6.745, 7.312, 22.175], [1.168, 9.06, 23.992], [9.305, 7.223, 19.77], [9.226, 9.064, 23.938], [3.975, 5.566, 23.948], [5.296, 3.836, 18.047], [8.61, 4.995, 12.008], [8.692, 3.614, 14.694], [2.865, 2.109, 20.374], [3.951, 4.564, 16.529], [3.907, 4.919, 14.764], [10.218, 8.674, 15.911], [2.846, 7.225, 18.477], [5.945, 7.169, 15.114], [8.116, 0.495, 18.335], [4.714, 0.93, 13.026], [3.997, 0.27, 15.424], [5.891, 3.014, 14.32], [10.457, 6.817, 15.653], [7.498, 2.444, 12.425], [5.791, 4.493, 11.898], [1.458, 5.636, 18.625], [7.345, 8.08, 14.152], [2.228, 5.79, 16.537], [5.598, 1.21, 14.833], [2.724, 5.553, 20.339], [5.332, 2.145, 19.946], [0.91, 4.603, 14.668], [3.957, 3.507, 12.955], [7.39, 4.117, 13.354], [0.888, 2.81, 11.651]]}, "structure_after_r2SCAN": {"cell_angstrom": [10.5, 10.5, 29.0], "elements": "O O Si O O O O Si Si O O Si O O O Si O O Si Si Si O O Si O O O Si O O Si Si O O O O O Si Si O O O Si Si O O Si O O Si O O O O O O O O O Si O Si Si O O O O Si Si O O Si Hf O O O Hf Hf O O O Hf O Hf O Hf Hf O O Hf Hf O O O O Hf O O O O Hf Hf O Hf Hf O O O O O O O O O Hf Hf Hf Hf O O O O O Hf O O Hf O O O O Hf O O O Hf Hf O O O Hf O O O O O O Ta O Ta O Ta O O O O O O O Ta O O Ta O O O Ca Ta Ca", "tags": "1000101110101100011011011111001100111011010100010001010111100101000010001122121211112122222221222112121221121122111212221221111111121222112212211111111111111111111111111", "positions_angstrom": [[9.09, 1.857, 10.74], [0.514, 7.755, 7.799], [7.578, 5.099, 5.837], [5.448, 2.96, 7.191], [7.037, 0.354, 14.434], [6.96, 9.418, 5.62], [6.61, 5.812, 14.252], [7.509, 2.188, 10.857], [3.433, 0.083, 9.261], [1.35, 4.02, 5.253], [9.927, 9.852, 10.502], [0.034, 3.964, 6.237], [0.99, 1.592, 10.038], [2.146, 1.762, 12.938], [3.249, 5.728, 5.483], [6.077, 6.374, 8.091], [7.47, 6.648, 5.263], [9.742, 6.056, 9.486], [10.113, 0.871, 9.894], [3.808, 7.034, 6.247], [5.885, 4.489, 10.23], [7.143, 3.492, 9.956], [5.039, 7.69, 5.418], [7.903, 9.693, 13.742], [0.461, 6.117, 11.726], [7.405, 9.134, 9.794], [6.501, 1.003, 10.44], [1.96, 5.979, 11.053], [6.71, 7.757, 7.524], [0.316, 5.029, 7.429], [6.32, 10.266, 9.404], [3.11, 0.576, 12.402], [4.504, 6.445, 7.621], [2.979, 3.756, 7.324], [7.923, 9.922, 12.177], [3.092, 0.302, 10.817], [1.822, 7.396, 14.032], [4.164, 3.02, 8.148], [9.461, 6.178, 11.098], [8.813, 7.612, 11.412], [4.05, 3.232, 5.0], [1.848, 6.159, 9.427], [5.555, 2.891, 5.585], [8.553, 9.109, 10.922], [9.461, 0.794, 8.431], [3.743, 1.508, 8.557], [9.966, 0.881, 6.901], [4.814, 9.698, 9.365], [0.534, 10.145, 6.589], [2.902, 4.169, 5.733], [2.411, 9.718, 8.328], [6.144, 5.996, 9.656], [6.595, 4.036, 5.073], [5.877, 8.785, 16.254], [0.008, 2.388, 6.625], [2.49, 4.579, 18.08], [2.404, 4.509, 11.461], [2.882, 7.194, 11.671], [2.692, 9.6, 13.004], [0.559, 6.25, 8.44], [9.084, 4.483, 5.671], [1.102, 6.276, 14.909], [1.488, 8.949, 7.243], [4.577, 3.848, 9.495], [8.576, 0.774, 6.091], [6.12, 1.372, 5.41], [6.996, 5.216, 7.372], [7.029, 0.372, 6.346], [2.962, 8.022, 13.056], [2.605, 8.134, 6.357], [6.599, 0.377, 7.97], [6.583, 7.89, 5.9], [2.233, 1.255, 16.06], [1.041, 9.754, 16.366], [6.048, 5.923, 23.753], [1.129, 0.675, 21.947], [6.338, 5.876, 18.381], [2.24, 9.422, 22.229], [9.476, 9.724, 14.252], [8.906, 4.174, 21.748], [5.892, 1.83, 16.473], [3.718, 4.075, 19.621], [7.711, 2.465, 20.143], [9.071, 4.097, 19.534], [3.606, 2.425, 23.717], [1.456, 9.325, 18.371], [-0.346, 0.672, 23.334], [3.659, 0.676, 21.753], [8.855, 2.425, 23.708], [2.243, 2.425, 22.238], [7.49, 5.922, 22.225], [8.853, 5.928, 23.704], [6.05, 9.418, 23.753], [5.349, 10.738, 18.682], [0.797, 2.423, 23.761], [4.905, 0.669, 23.338], [3.657, 4.172, 21.754], [2.79, 9.426, 20.035], [0.408, 2.063, 15.744], [6.376, 4.17, 21.946], [3.858, 7.502, 19.724], [4.903, 7.67, 23.331], [-0.188, 4.713, 17.566], [4.904, 4.171, 23.339], [7.492, 2.422, 22.23], [8.621, 9.327, 16.854], [-0.216, 5.862, 19.783], [1.126, 4.173, 21.947], [3.116, 3.023, 16.073], [5.504, 7.974, 18.847], [8.904, 7.672, 21.742], [6.376, 0.671, 21.943], [7.724, 5.945, 20.086], [4.93, 5.746, 19.846], [10.094, 3.788, 15.73], [-0.349, 4.173, 23.336], [6.736, 9.399, 17.943], [2.24, 5.925, 22.231], [0.796, 5.925, 23.755], [8.908, 0.677, 21.746], [7.829, 9.315, 19.949], [3.654, 7.67, 21.747], [6.049, 2.419, 23.757], [3.718, 0.851, 19.647], [2.481, 0.622, 17.995], [-0.081, 9.775, 19.484], [9.071, 0.826, 19.643], [10.13, 2.451, 19.305], [7.76, 7.309, 17.988], [4.417, 7.843, 13.793], [7.57, 4.132, 18.143], [-0.349, 7.672, 23.328], [5.209, 6.238, 16.55], [1.123, 7.673, 21.936], [3.606, 9.421, 23.703], [7.49, 9.422, 22.223], [6.386, 2.34, 18.29], [0.073, 7.673, 18.012], [6.374, 7.672, 21.936], [0.798, 9.42, 23.753], [8.983, 7.61, 19.516], [8.855, 9.423, 23.698], [3.604, 5.925, 23.708], [4.988, 4.13, 17.842], [8.561, 5.089, 11.96], [8.48, 3.808, 14.65], [2.509, 2.458, 20.138], [3.666, 4.828, 16.326], [3.7, 5.161, 14.566], [9.971, 8.832, 15.806], [2.525, 7.57, 18.229], [5.791, 7.391, 14.957], [7.814, 0.838, 18.123], [4.599, 1.117, 12.877], [3.861, 0.537, 15.269], [5.714, 3.224, 14.217], [10.18, 6.986, 15.356], [7.396, 2.551, 12.419], [5.712, 4.594, 11.843], [1.144, 5.971, 18.391], [7.336, 8.245, 14.167], [1.949, 6.036, 16.309], [5.49, 1.396, 14.669], [2.358, 5.918, 20.106], [4.982, 2.482, 19.756], [0.713, 4.78, 14.435], [3.842, 3.625, 12.859], [7.238, 4.29, 13.254], [0.719, 2.983, 11.681]]}, "run_times": ["melt and quench of 2 cells with the learned potential PET-MAD, 64 runs (169 atoms): 2,121 to 4,996 s each on 4 vCPUs (AMD EPYC, Intel Xeon).", "r²SCAN relaxation, 128 runs (169 atoms): 104 to 1,045 s each on 16 vCPUs (AMD EPYC, Intel Xeon).", "HSE06 single point, 4 runs (169 atoms): 406 to 755 s each on 16 vCPUs (AMD EPYC)."]}